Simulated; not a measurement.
{"formula": "Ga4As3N", "space_group": "P-43m", "property": "surface energy and work function", "of": {"face": "(1 0 0)", "termination": "half a plane of As, with 2 Ga at 1.49 Å beneath it as cut"}, "method": {"name": "r²SCAN on a slab", "program": "dft", "known_error": "In our r²SCAN tests, work functions were 0.2 eV too low on average and up to 0.7 (37 faces of 16 crystals), and five elements' mean surface energies within 21% of measurement; compounds' are untested."}, "notes": ["The surface stress is rough: in our test on one face of a metal, it went from 0.8 to 1.9 N/m with the mesh and the thickness.", "The cut leaves half of one plane on each side, and a face that ends in a whole plane can have very different values.", "The cut breaks 13.9 Ga–As (2.42 Å) bonds per nm², for the two new faces together.", "The slab is bare and stoichiometric. A learned potential (PET-OMat) chose its cut and starting positions, from which r²SCAN relaxed it. A reconstruction may have been missed, and no other thickness was tried."], "caution": "Some of these results are doubtful; see the notes after them.", "structure": {"cell": {"a": 5.374}, "sites": [["Ga", "4e", 0.2226, 0.2226, 0.2226], ["As", "3c", 0, 0.5, 0.5], ["N", "1a", 0, 0, 0]], "relaxed_in": "r²SCAN", "starting_structure": "an ordered model of a disordered alloy, made by putting other elements into a structure from the Materials Project or the Crystallography Open Database and relaxing it with the learned potential PET-OMat", "slab": {"atoms": 48, "thickness_A": 16.1, "surface_cell": {"a": 5.37, "b": 10.75, "gamma": 90.0}}}, "values": {"surface_energy_J_per_m2": 0.78, "work_function_eV": null, "tensile_surface_stress_averaged_over_directions_N_per_m": 1.1, "outer_atoms_move_out_from_slab_middle_A": {"As": 0.04}}, "ground_state": {"method": "r²SCAN", "program": "dft", "energy_above_hull_meV_per_atom": 221, "magnetic_order": "none"}, "notes_on_the_results": {"notes": ["The crystal has next to no gap, but the slab has one of 0.43 eV, and its Fermi level is taken at the middle of that. So its levels are unreliable, and aren't given as values.", "Relaxing forms new As–As bonds of 2.51 Å.", "The remaining notes are on the crystal's structure and ground state.", "The ground state's bands, in r²SCAN, touch or overlap only slightly, and that functional can close a real gap."]}, "run_times": {"this_property": ["The learned potential PET-OMat, first guess at the structure, which DFT may not use (8 atoms): 9 s on 4 vCPUs (AMD EPYC).", "The learned potential PET-OMat, screening and relaxations of candidate slabs, 3 runs (at most 112 atoms): from 64 s (1 face) to 4.4 min (9 faces) on 16 vCPUs, summing to 6.6 min.", "r²SCAN relaxation in a fixed cell (24 atoms, 35 k-points, cell with vacuum, 4 steps): 4 s on one H100 GPU.", "r²SCAN relaxation in a fixed cell, 3 runs (cell with vacuum): from 34 s (32 atoms, 25 k-points, 6 steps) to 3.2 min (64 atoms, 15 k-points, 7 steps) on 16 vCPUs (AMD EPYC), summing to 6.8 min.", "r²SCAN single point, 6 runs: from 24 s (32 atoms, 64 k-points, cell with vacuum) to 2.9 min (64 atoms, 40 k-points, cell with vacuum) on 16 vCPUs (AMD EPYC), summing to 9.1 min.", "r²SCAN single point, 2 runs (8 atoms): 70 s (1,344 k-points) and 1.7 min (1,584 k-points) on 4 vCPUs.", "r²SCAN single point with band energies, 2 runs (cell with vacuum): 76 s (24 atoms, 88 k-points, bands at 22 k-points) and 3.1 min (48 atoms, 66 k-points, bands at 18 k-points) on 16 vCPUs (AMD EPYC).", "Together these used 7.4 vCPU-hours and 4 s of an H100.", "These runs were for 4 cuts of its faces together."]}}